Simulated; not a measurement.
{"formula": "CaMg2TeO6", "space_group": "R3", "property": "elastic stiffness", "method": {"name": "r²SCAN, from the stresses under strains of about 1% with the atoms relaxed, at 0 K", "program": "dft", "known_error": "In our tests of r²SCAN on semiconductors and insulators without moments, the bulk modulus was typically 6% from the measured one (167 crystals), and the shear modulus 4%, mostly too high (57)."}, "notes": ["The constants are the independent ones, in Voigt's notation, with x along a and y in the plane of a and b.", "The first three moduli are a polycrystal's, as Hill's means of Reuss's and Voigt's bounds, and they give the sound speeds and the Debye temperature. The hydrostatic bulk modulus is a single crystal's, in the limit of zero pressure. The minimum conductivity is Cahill's estimate of what vibrations alone would carry in the same solid fully disordered, at high temperature, and isn't the crystal's.", "An elastically stable crystal can still have unstable vibrations.", "The values leave out spin–orbit coupling.", "The remaining notes are on the crystal's structure and ground state.", "The gap in r²SCAN is typically 20 to 30% too narrow, by our tests."], "structure": {"cell": {"a": 5.295, "c": 14.387}, "sites": [["Ca", "3a", 0, 0, 0], ["Mg", "3a", 0, 0, 0.2115], ["Mg", "3a", 0, 0, 0.7214], ["Te", "3a", 0, 0, 0.5185], ["O", "9b", 0.0248, 0.3436, 0.1175], ["O", "9b", 0.0714, 0.7004, 0.272]], "relaxed_in": "r²SCAN", "starting_structure": "a calculated one from the Alexandria database"}, "values": {"bulk_modulus_GPa": 135, "shear_modulus_GPa": 71.5, "young_modulus_GPa": 182, "poisson_ratio": 0.27, "elastically_stable": true, "elastic_constants_GPa": {"C11": 246, "C12": 101, "C13": 74.8, "C33": 223, "C44": 70.1, "C14": 6.0, "C15": 15.9}, "density_g_per_cm3": 4.45, "hydrostatic_bulk_modulus_GPa": 134, "bulk_modulus_bounds_GPa": [134, 135], "shear_modulus_bounds_GPa": [69.6, 73.4], "universal_anisotropy_index": 0.28, "bulk_over_shear_modulus": 1.88, "young_moduli_along_x_y_z_GPa": [187, 187, 190], "linear_compressibilities_along_x_y_z_per_TPa": [2.24, 2.24, 2.99], "longitudinal_sound_speed_km_per_s": 7.19, "transverse_sound_speed_km_per_s": 4.01, "mean_sound_speed_km_per_s": 4.46, "debye_temperature_K": 586, "minimum_lattice_thermal_conductivity_W_per_m_K": 1.6}, "ground_state": {"method": "r²SCAN", "program": "dft", "energy_above_hull_meV_per_atom": 49, "magnetic_order": "none"}, "run_times": {"this_property": ["r²SCAN relaxation in a fixed cell for the elastic constants, 4 runs (10 atoms, 196 k-points): from 19 s to 24 s (both of those: 5 steps) on 16 vCPUs, summing to 82 s."]}}